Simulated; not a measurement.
{"formula": "YAsTe", "space_group": "P4/nmm", "property": "relaxed structure and formation energy", "method": {"name": "r²SCAN+rVV10", "program": "dft"}, "notes": ["A learned potential took the relaxation's first steps, and DFT finished it. No distortion of lower symmetry was looked for, except any that an order of spins or orbitals brings, so the crystal may be unstable against one.", "The values with spin–orbit coupling rest on a further run, with no atom moved. All the others leave it out.", "The hull is built from a list of measured and predicted phases of these elements, in the same method. Most of those were relaxed by a learned potential and then loosely by DFT, which in a few left the potential's cell as it was.", "In our tests the cohesive energies of 22 transition metals missed by 0.4 eV per atom on average, and a compound carries its elements' errors in proportion.", "The states at the Fermi level are averaged over about 0.1 eV.", "The formation energy is relative to hcp Y (ferromagnetic in r²SCAN+rVV10, unlike the real metal; the moments lower that metal by about 40 meV per Y atom), grey As and trigonal Te."], "structure": {"origin_choice": 2, "cell": {"a": 4.054, "c": 9.09}, "sites": [["Y", "2c", 0.25, 0.25, 0.2525], ["As", "2a", 0.75, 0.25, 0], ["Te", "2c", 0.25, 0.25, 0.6272]], "relaxed_in": "r²SCAN+rVV10", "before_relaxation": {"source": "a calculated one from the Alexandria database", "space_group": "P4/nmm", "origin_choice": 2, "cell": {"a": 4.088, "c": 9.092}, "sites": [["Y", "2c", 0.25, 0.25, 0.2516], ["As", "2a", 0.75, 0.25, 0], ["Te", "2c", 0.25, 0.25, 0.6261]]}}, "values": {"formation_energy_eV_per_atom": -1.343, "energy_above_hull_meV_per_atom": 47, "cohesive_energy_eV_per_atom": 4.65, "band_gap_eV": 0.0, "states_at_fermi_level_per_eV_per_atom": 0.32, "unenhanced_sommerfeld_coefficient_mJ_per_K2_per_mol_of_atoms": 0.74, "density_g_per_cm3": 6.48, "volume_Å3_per_atom": 24.9, "magnetic_order": "none", "formation_energy_with_spin_orbit_eV_per_atom": -1.341, "band_gap_with_spin_orbit_eV": 0.0, "states_at_fermi_level_with_spin_orbit_per_eV_per_atom": 0.34, "dimensions_of_bonding": 3, "is_polar": false, "nearest_neighbours_Å": {"As–As": 2.87, "Y–As": 3.06, "Y–Te": 3.07}, "neighbours": {"Y": "4 As at 3.06 Å and 5 Te (4 at 3.07 and 1 at 3.41 Å)", "As": "4 As at 2.87 Å and 4 Y at 3.06 Å", "Te": "5 Y (4 at 3.07 and 1 at 3.41 Å)"}, "lowest_mixture_of_other_formulas": [{"formula": "Y2Te3", "space_group": "Fddd", "share_of_atoms": 0.556, "formation_energy_eV_per_atom": -1.685, "structure_is_from": "the Materials Project"}, {"formula": "YAs", "space_group": "Fm-3m", "share_of_atoms": 0.222, "formation_energy_eV_per_atom": -1.831, "structure_is_from": "the Materials Project"}, {"formula": "As", "share_of_atoms": 0.222}], "energy_above_that_mixture_meV_per_atom": 0}, "notes_on_the_results": {"notes": ["Through its 4 As and 5 Te, Y shares faces with 4 Y, edges with 8 Y, and corners with 4 Y.", "The crystal lies 47 meV per atom above another structure of this formula, one built by analogy with a form of DyAsTe, in space group Pnma. That structure has a formation energy of −1.390 eV per atom and 25.1 Å³ per atom, and is listed with 12 atoms in its primitive cell. On its own mesh of k-points, that structure's gap is 0.5 eV in r²SCAN+rVV10 (a full calculation, which looks between those k-points, may find it up to 1 eV narrower, or closed).", "No lower state came from starting with parallel spins."], "on_the_method": {"known_error": "On compounds with a large volume per atom in our tests, it missed measured formation enthalpies by 0.06 eV per atom and volumes by 1.7% on average. Its competing phases and elements may have used any of our builds. Put on one zero, their energies agreed within 0.13 meV per atom in nine of ten, but about one magnetic run in fifty ended in another state."}}, "run_times": {"relaxation_and_ground_state": ["The learned potential PET-MAD, first guess at the structure, which DFT may not use (6 atoms): 12 s on 4 vCPUs (AMD EPYC).", "r²SCAN+rVV10 single point, 5 runs (6 atoms): from 6 s (216 k-points, light settings) to 14 s (64 k-points, spin-polarised) on 4 vCPUs, summing to 43 s.", "r²SCAN+rVV10 relaxation (6 atoms, 256 k-points, 6 steps): 23 s on 4 vCPUs (Intel Xeon).", "r²SCAN+rVV10 relaxation (6 atoms, 576 k-points, 4 steps): 11 s on 16 vCPUs (Intel Xeon).", "r²SCAN+rVV10 single point with band energies (6 atoms, 294 k-points, bands at 148 k-points): 6 s on 16 vCPUs (AMD EPYC).", "r²SCAN+rVV10 single point with density of states (6 atoms, 128 k-points, 1,024-point k-mesh for the density of states): 7 s on 4 vCPUs (AMD EPYC).", "r²SCAN+rVV10+SOC single point with density of states (6 atoms, 128 k-points, 1,024-point k-mesh for the density of states): 13 s on 16 vCPUs (Intel Xeon).", "Together these used 14 vCPU-minutes."]}}